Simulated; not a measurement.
{"formula": "Cd4Te3Se", "space_group": "P-43m", "property": "point defect", "of": {"defect": "Tb on Cd's site"}, "method": {"name": "HSE06 supercell at one k-point, with the atoms held where r²SCAN+rVV10 left them after a search in PBEsol, and corrected for its size, with the 4f electrons of Tb held in the core, as many as Tb³⁺ has", "program": "VASP 6.6.1, with our DFT code for the band gap and the permittivities, and pydefect 0.10.1 for the correction", "known_error": "This sort of defect wasn't checked systematically, but donors' levels deeper than 0.1 eV were 0.3 eV from measured ones on average, and anion vacancies' 0.5 eV; any level at which the 4f shell of Tb gains or loses an electron is missing, and so is any charge that needs one."}, "notes": ["Charges from +1 to −1 were calculated, in a supercell of 48 atoms whose images lie 11.1 Å apart. There, at one mean-value k-point, away from Γ, VASP relaxed nine defect structures with PBEsol, and then, with r²SCAN+rVV10, the best at each charge that the defect held. A relaxation stops, often at its first step in the second functional, once it is predicted to gain under 4 meV more in the first or 8 meV in the second, and that gain is counted. One that runs out of steps may have up to 50 meV left. The size correction (after Kumagai and Oba) uses a static permittivity of 10.5.", "The 4f electrons of Tb are held in the core, so any band edge, level or trapping that they would bring is left out.", "A DX centre isn't ruled out, since the search has missed that deep state of charge −1 in other such donors. Only the nearest neighbours are listed, so longer bonds may be left out.", "A shallow level's depth isn't the hybrid's own, since the model takes its mass and permittivity from the study in r²SCAN.", "The remaining notes are on the crystal's structure and ground state.", "Without spin–orbit coupling, a narrow gap in r²SCAN+rVV10 of a compound of Sb, Te, Hg or Tl can be too wide as well as too narrow.", "With spin–orbit coupling a gap in r²SCAN+rVV10 is usually too narrow, so it needn't be nearer the real one than the gap without."], "caution": "Some of these results are doubtful; see the notes after them.", "structure": {"cell": {"a": 6.414}, "sites": [["Cd", "4e", 0.2409, 0.2409, 0.2409], ["Te", "3c", 0, 0.5, 0.5], ["Se", "1a", 0, 0, 0]], "relaxed_in": "r²SCAN+rVV10", "starting_structure": "an ordered model of a disordered alloy, made by putting other elements into a structure from the Materials Project or the Crystallography Open Database and relaxing it with the learned potential PET-OMat"}, "values": {"host_band_gap_eV": 1.44, "stable_charges": [1, 0], "transition_levels": [{"charges": "+1/0", "above_valence_band_eV": 1.43, "below_conduction_band_eV": 0.01, "kind": "shallow donor"}]}, "ground_state": {"method": "r²SCAN+rVV10", "program": "our DFT code", "energy_above_hull_meV_per_atom": 11, "magnetic_order": "none"}, "notes_on_the_results": {"notes": ["VASP then ran HSE06 on two of the defect's structures and on the perfect cell, with the atoms held. Those are the states that were stable in r²SCAN or might become so, and the hybrid hasn't tested any other charge. The valence-band top is the perfect cell's highest level, moved by r²SCAN's step from its k-point to the true top, and the gap of 1.4 eV is HSE06's by our DFT code. These values leave out spin–orbit coupling, which narrows the ground state's gap by 0.23 eV.", "As the Fermi level rises through the gap, the defect's charge goes from +1 to 0. (+1/0) is shallow: no deeper state of its electron was found, and a hydrogen-like model with a calculated band mass of 0.11 free-electron masses binds it by roughly 0.013 eV. No negative state was found to be stable in the gap.", "Counting from the valence-band top, the study from r²SCAN+rVV10's energies, in the same gap, has (+1/0) shallow, about 0.013 eV from the conduction-band bottom by a hydrogen-like model.", "At a charge of +1, it has 1 Se at 2.74 Å and 3 Te at 2.94 Å, where Cd had 1 Se at 2.68 Å and 3 Te at 2.81 Å.", "Another form of this crystal is 3 meV per atom lower, so this one may be unstable to a distortion that this supercell can't hold."]}, "run_times": {"this_property": ["Our DFT code, r²SCAN single point, 2 runs (8 atoms): 7 s (32 k-points) and 11 s (128 k-points) on 4 vCPUs (AMD EPYC).", "Our DFT code, r²SCAN single point with band energies, 3 runs (8 atoms): from 4 s (32 k-points, bands at 2 k-points) to 10 s (5×5×5 k-mesh, bands at 4 k-points) on 4 vCPUs (AMD EPYC), summing to 21 s.", "Our DFT code, HSE06 single point (8 atoms, 54 k-points): 25 s on 16 vCPUs (AMD EPYC).", "Our DFT code, r²SCAN DFPT Γ-point phonons, permittivity and Born charges with their ground state (8 atoms, 5×5×5 k-mesh, 7×7×7 k-mesh for the density and further k-points of its own for the field's response): 68 s on 16 vCPUs (AMD EPYC).", "pydefect, finite-size charge corrections, 10 runs: 2 s each on 4 vCPUs (AMD EPYC), summing to 20 s.", "Its runs, timed or not, include those on the perfect crystal, and the semilocal search for the defect's structures."]}}